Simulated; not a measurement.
{"formula": "Y3Al5O12", "space_group": "Ia-3d", "property": "a dopant's or impurity's charge states, levels and formation energy", "of": {"defect": "interstitial Ni"}, "series": ["Guests between the atoms in Y3Al5O12 (Ia-3d)", "Ni between the atoms in different crystals"], "results": {"r²SCAN": {"method": {"name": "r²SCAN supercell at one k-point, searched from several starting structures in PBEsol, corrected for its size, and set against HSE06's band edges, with the energies of the states that are stable or nearly so from a larger supercell of 160 atoms", "program": "VASP 6.6.1 for the supercells and the alignment of the band edges, and our DFT code for the host's permittivities, gap in HSE06 and competing phases, with our own scripts for the search, the relaxations and the size correction", "known_error": "As it's run here, against 10 measured levels of interstitials (all in Si or Ge), this method was 0.08 eV off on average, or 7% of the gap (18% at worst), where guessing mid-gap is 27% off. Any that it didn't find in the gap (2) count as at its edge. That passed our mark. The tests of the method as it's run here weren't blind: the calculation, and our rules for which values count, were refined after results on those cases had been seen, though nothing was fitted to them. Formation energies were checked only for 8 interstitial 3d metals in Si, and were 0.43 eV (16%) from measured ones on average, and mostly too low.", "formation_energies": "They are VASP's, all lowered by 0.07 eV, which is our DFT code's difference from it on single points at a charge of +1, each with its own elements. That is because VASP's PAW files here are lighter. At a charge of +4 the shifted energy still lies about 0.17 eV above our DFT code's."}, "values": {"host_band_gap_in_HSE06_eV": 6.25, "stable_charges": [4, 3, 2, 1, 0], "further_charges_may_be_stable": true, "transition_levels": [{"charges": "+4/+3", "above_valence_band_eV": 0.4, "below_conduction_band_eV": 5.85}, {"charges": "+3/+2", "above_valence_band_eV": 0.86, "below_conduction_band_eV": 5.4}, {"charges": "+2/+1", "above_valence_band_eV": 3.11, "below_conduction_band_eV": 3.14}, {"charges": "+1/0", "above_valence_band_eV": 4.14, "below_conduction_band_eV": 2.11}], "formation_energy_with_fermi_level_at_valence_band_top_eV": {"+4": -3.43, "+3": -3.03, "+2": -2.17, "+1": 0.94, "0": 5.08}, "formation_energy_with_fermi_level_in_mid_gap_eV": 4.06, "growth_for_these_energies": {"favours_the_defect": "most", "chemical_potentials_from_elements_at_0_K_eV": {"Ni": 0.0}, "in_equilibrium_with": ["elemental Ni"]}, "unpaired_electrons": {"+4": 0, "+3": null, "+2": 2, "+1": 1, "0": 0}, "capture_of_a_carrier": {"charge_before": 2, "captures": "electron", "zero_phonon_line_eV": 3.14, "relaxation_energy_eV": 1.79, "mean_phonon_energy_meV": null, "huang_rhys_factor": null, "classical_barrier_to_nonradiative_capture_eV": null, "emission_peak_if_radiative_eV": 1.35, "emission_width_at_300_K_eV": null}}, "bader_charges": {"method": "Bader's partition of r²SCAN's density in our DFT code, on VASP's structures and spins, in units of e. They are usually much smaller than formal charges.", "by_the_cell's_charge": {"+4": {"guest": 1.44, "nearest_neighbours": [{"element": "O", "count": 6, "mean_charge": -1.37, "in_the_perfect_crystal": -1.64}]}, "+3": {"guest": 1.31, "nearest_neighbours": [{"element": "O", "count": 5, "mean_charge": -1.44, "in_the_perfect_crystal": -1.64}]}, "+2": {"guest": 1.15, "nearest_neighbours": [{"element": "O", "count": 4, "mean_charge": -1.53, "in_the_perfect_crystal": -1.64}]}, "+1": {"guest": 0.61, "nearest_neighbours": [{"element": "O", "count": 4, "mean_charge": -1.57, "in_the_perfect_crystal": -1.64}]}, "0": {"guest": -0.01, "nearest_neighbours": [{"element": "O", "count": 2, "mean_charge": -1.55, "in_the_perfect_crystal": -1.64}]}}}, "second_code": {"method": "Our DFT code repeated the stable states in r²SCAN as single points on VASP's structures and spins, with its own PAW files and its own energies of the elements. It then searched each for a lower electronic state, with the spin free and the atoms held. The structures, the band edges, any change in a larger supercell and any hydrogen-like estimate are taken from the first calculation, so those aren't checked.", "levels_above_valence_band": {"(+4/+3)": {"VASP_eV": 0.4, "dft_eV": 0.46, "difference_as_percent_of_the_gap": 0.8}, "(+3/+2)": {"VASP_eV": 0.86, "dft_eV": 0.9, "difference_as_percent_of_the_gap": 0.7}, "(+2/+1)": {"VASP_eV": 3.11, "dft_eV": 3.18, "difference_as_percent_of_the_gap": 1.2}, "(+1/0)": {"VASP_eV": 4.14, "dft_eV": 4.19, "difference_as_percent_of_the_gap": 0.8}}, "formation_energy_from_the_elements_in_mid_gap": {"VASP_eV": 4.13, "dft_eV": 4.06, "difference_as_percent": -1.6}, "search_by_charge": {"+4": "It found no state more than 0.05 eV lower.", "+3": "It found no state more than 0.05 eV lower.", "+2": "It found no state more than 0.05 eV lower.", "+1": "It found no state more than 0.05 eV lower.", "0": "It found no state more than 0.05 eV lower."}}, "g0w0": {"method": "Our DFT code ran G₀W₀ from r²SCAN, without spin–orbit coupling, on the host's own cell, with a k-mesh of 2×2×2, and on the defect's closed shells, with the supercell's 80 sites and one k-point. A closed shell's quasiparticle gives the level with the atoms held, and our own code corrects that for the cell's size, taking its charge as a point. VASP's energy of the relaxation that follows is added where an electron leaves, and subtracted where one arrives. A level that takes several electrons at once is the mean of its steps. These levels weren't converged in the cell's size or checked against measurements, and a d or f level can depend strongly on the functional from which G₀W₀ starts.", "host's_gap_eV": 7.38, "levels": {"(+4/+3)": {"r²SCAN's_level_as_percent_of_HSE06's_gap": 6, "G₀W₀'s_level_above_its_valence_band_eV": 0.69, "as_percent_of_its_gap": 9, "steps": [{"from_charge": 4, "to_charge": 3, "G₀W₀'s_level_with_the_atoms_held_eV": 1.96, "r²SCAN's_relaxation_energy_eV": 1.24, "change_in_a_larger_supercell_eV": -0.03}]}, "(+1/0)": {"r²SCAN's_level_as_percent_of_HSE06's_gap": 66, "G₀W₀'s_level_above_its_valence_band_eV": 4.9, "as_percent_of_its_gap": 66, "steps": [{"from_charge": 0, "to_charge": 1, "G₀W₀'s_level_with_the_atoms_held_eV": 3.64, "r²SCAN's_relaxation_energy_eV": 1.27, "change_in_a_larger_supercell_eV": -0.01}]}}}}, "HSE06": {"method": {"name": "HSE06 supercell at one k-point, with the atoms relaxed from where r²SCAN left them after a search in PBEsol, and also from where the other hybrid did, and corrected for its size, with r²SCAN's changes of energy in a larger supercell of 160 atoms", "program": "Our DFT code, after the semilocal runs in VASP 6.6.1, with our own scripts for the search, the relaxations and the size correction", "known_error": "As it's run here, against 9 measured levels of interstitials (all in Si or Ge), this method was 0.13 eV off on average, or 12% of the gap (28% at worst), where guessing mid-gap is 26% off. Any that it didn't find in the gap (2) count as at its edge. That missed our pass mark, since it lacked over a fifth of the levels. It gave no value for 1 more. The tests of the method as it's run here weren't blind: the calculation, and our rules for which values count, were refined after results on those cases had been seen, though nothing was fitted to them."}, "values": {"host_band_gap_eV": 6.28, "stable_charges": [3, 2, 1, 0], "further_charges_may_be_stable": true, "transition_levels": [{"charges": "+3/+2", "above_valence_band_eV": 0.43, "below_conduction_band_eV": 5.85}, {"charges": "+2/+1", "above_valence_band_eV": 3.2, "below_conduction_band_eV": 3.08}, {"charges": "+1/0", "above_valence_band_eV": 4.46, "below_conduction_band_eV": 1.82}], "capture_of_a_carrier": {"charge_before": 1, "captures": "hole", "zero_phonon_line_eV": 3.2, "relaxation_energy_eV": 1.91, "mean_phonon_energy_meV": null, "huang_rhys_factor": null, "classical_barrier_to_nonradiative_capture_eV": null, "emission_peak_if_radiative_eV": 1.29, "emission_width_at_300_K_eV": null}}}, "DD-RSH-CAM": {"method": {"name": "DD-RSH-CAM supercell at one k-point, with the atoms relaxed from where r²SCAN left them after a search in PBEsol, and also from where the other hybrid did, and corrected for its size, with r²SCAN's changes of energy in a larger supercell of 160 atoms", "program": "Our DFT code, after the semilocal runs in VASP 6.6.1, with our own scripts for the search, the relaxations and the size correction", "known_error": "As it's run here, against 9 measured levels of interstitials (all in Si or Ge), this method was 0.23 eV off on average, or 20% of the gap (54% at worst), and mostly too high, where guessing mid-gap is 26% off. Any that it didn't find in the gap (2) count as at its edge. That missed our pass mark, since it lacked over a fifth of the levels. It gave no value for 1 more. The tests of the method as it's run here weren't blind: the calculation, and our rules for which values count, were refined after results on those cases had been seen, though nothing was fitted to them."}, "values": {"host_band_gap_eV": 8.08, "stable_charges": [3, 2, 1, 0], "further_charges_may_be_stable": true, "transition_levels": [{"charges": "+3/+2", "above_valence_band_eV": 1.31, "below_conduction_band_eV": 6.77}, {"charges": "+2/+1", "above_valence_band_eV": 5.61, "below_conduction_band_eV": 2.46}, {"charges": "+1/0", "above_valence_band_eV": 6.87, "below_conduction_band_eV": 1.21}], "capture_of_a_carrier": {"charge_before": 1, "captures": "hole", "zero_phonon_line_eV": 5.61, "relaxation_energy_eV": 2.2, "mean_phonon_energy_meV": null, "huang_rhys_factor": null, "classical_barrier_to_nonradiative_capture_eV": null, "emission_peak_if_radiative_eV": 3.41, "emission_width_at_300_K_eV": null}}}}, "agreement": "The functionals r²SCAN, HSE06 and DD-RSH-CAM agree that this defect can turn positive (a donor level), but not on its charges: in r²SCAN it is stable at a charge of +4, +3, +2, +1 and 0; in HSE06 and DD-RSH-CAM at +3, +2, +1 and 0. A level counts here however deep it is, and needn't dope the crystal. In DD-RSH-CAM a state at a disputed charge isn't counted, so that difference may not be real. Further charges may be stable in each. Of the levels that can be compared, (+2/+1) differs most: r²SCAN, HSE06 and DD-RSH-CAM put it 50%, 51% and 69% of the way up their gaps, and differ by 19% of the gap. These results aren't independent: the hybrids start from r²SCAN's structures and spins, or from each other's, and try no other charge, and r²SCAN takes HSE06's band edges. At a charge of +4 the two hybrids ended in different structures. Each tried the other's only where its notes say so, and no value of r²SCAN's comes from either. At a charge of +3 their spins differ, with a net moment of 1 μB in r²SCAN, 3 μB in HSE06 and 3 μB in DD-RSH-CAM.", "formation_energy_from_the_elements_in_mid_gap": {"about": "The guest comes from its element at 0 K, and any atom that it replaces returns to its own, so no compound limits their chemical potentials. The Fermi level is in the middle of HSE06's gap, and each method has its own lowest charge there. The elements have r²SCAN's structures and magnetic orders in each method, but for weak moments and moves worth under 0.05 eV, and any change that r²SCAN found in a larger supercell is added in each. Unless it's noted otherwise, the r²SCAN and rev-vdW-DF2 values are VASP's, shifted by our DFT code's difference from it on single points in r²SCAN. The HSE06 value comes from the same code and supercells as its levels, with no dispersion forces. The rev-vdW-DF2 value comes from single points in VASP on r²SCAN's structures and spins, at each charge within 0.5 eV of the lowest in r²SCAN. HSE06's and rev-vdW-DF2's formation energies haven't been checked against measurements. The charge in mid-gap is +1 in r²SCAN, +2 in HSE06, +1 in rev-vdW-DF2. HSE06's value rests on elemental Ni, and a hybrid is poorly suited to a magnetic metal.", "r²SCAN": {"program": "VASP, shifted towards our DFT code", "charge": 1, "energy_eV": 4.06}, "HSE06": {"program": "our DFT code", "charge": 2, "energy_eV": 3.28, "by_charge_with_fermi_level_at_valence_band_top_eV": {"+3": -3.44, "+2": -3.0, "+1": 0.2, "0": 4.66}}, "rev-vdW-DF2": {"program": "VASP, shifted towards our DFT code", "charge": 1, "energy_eV": 4.38}, "agreement": {"on_the_sign": "they agree", "spread_eV": 1.1, "spread_as_percent_of_the_mean_size": 28}}, "explaining_quantities": {"about": "These are for the first supercell, and the charges that came out stable, except those whose energy is only an estimate. Each functional relaxes from the last one's structure, and stops once it's predicted to gain under 8 meV more (16 in r²SCAN, after its first step), so distances may be a few hundredths of an Å off its own minimum, or still the last one's. One k-point can split bonds that should be equal, by as much as 6% for a soft centre in a narrow gap, and so a splitting of that size doesn't show a real distortion. A guest's move off its site may be false too. Orbitals are Kohn–Sham ones at the supercell's one k-point, which misses the band edges, and count from that functional's own valence-band top with no correction for the cell's charge, so they aren't transition levels. The nearest atoms needn't all be bonded.", "host_band_edges_on_r²SCAN's_structure_with_the_mean_potentials_aligned": {"r²SCAN": {"valence_band_top_eV": 0.0, "conduction_band_bottom_eV": 5.12}, "HSE06": {"valence_band_top_eV": -0.83, "conduction_band_bottom_eV": 5.42}}, "host_static_permittivity_in_r²SCAN_principal_values": [11.2, 11.2, 11.2], "r²SCAN": {"moments_and_shares": "within VASP's atomic spheres", "by_charge": {"+4": {"nearest_atoms_Å": {"O": [1.8, 1.87, 1.87, 1.89, 1.96, 2.08]}, "largest_move_of_a_host_atom_Å": 1.09, "the_cell's_moment_μB": 0, "highest_filled_orbital": {"eV": -0.12, "percent_on_the_guest": 3}, "lowest_empty_orbital": {"eV": 1.2, "percent_on_the_guest": 54}}, "+3": {"is_settled": false, "nearest_atoms_Å": {"O": [1.82, 1.89, 1.9, 2.04, 2.06]}, "largest_move_of_a_host_atom_Å": 1.13, "the_cell's_moment_μB": 1, "moment_on_the_guest_μB": 0.85, "highest_filled_orbital": {"eV": 0.14, "percent_on_the_guest": 36}, "lowest_empty_orbital": {"eV": 1.3, "percent_on_the_guest": 51}}, "+2": {"nearest_atoms_Å": {"O": [1.86, 2.02, 2.02, 2.02, 2.28]}, "largest_move_of_a_host_atom_Å": 1.2, "the_cell's_moment_μB": 2, "moment_on_the_guest_μB": 1.58, "highest_filled_orbital": {"eV": 0.81, "percent_on_the_guest": 64}, "lowest_empty_orbital": {"eV": 3.29, "percent_on_the_guest": 80}}, "+1": {"no_atom_moved_in_this_functional": true, "nearest_atoms_Å": {"O": [1.85, 1.95, 1.96, 2.2]}, "largest_move_of_a_host_atom_Å": 0.62, "the_cell's_moment_μB": 1, "moment_on_the_guest_μB": 0.86, "highest_filled_orbital": {"eV": 2.19, "percent_on_the_guest": 76}, "lowest_empty_orbital": {"eV": 4.05, "percent_on_the_guest": 81}}, "0": {"nearest_atoms_Å": {"O": [1.79, 1.81], "Al": [2.32, 2.32]}, "largest_move_of_a_host_atom_Å": 0.45, "the_cell's_moment_μB": 0, "highest_filled_orbital": {"eV": 3.18, "percent_on_the_guest": 85}, "lowest_empty_orbital": {"eV": 5.39, "percent_on_the_guest": 2}}}}, "HSE06": {"moments_and_shares": "Hirshfeld's and Voronoi's, in our DFT code", "by_charge": {"+3": {"nearest_atoms_Å": {"O": [1.73, 1.91, 1.92, 1.98]}, "largest_move_of_a_host_atom_Å": 1.27, "the_cell's_moment_μB": 3, "moment_on_the_guest_μB": 1.99, "highest_filled_orbital": {"eV": -0.12, "percent_on_the_guest": 3}, "lowest_empty_orbital": {"eV": 2.46, "percent_on_the_guest": 62}}, "+2": {"nearest_atoms_Å": {"O": [1.86, 2.02, 2.02, 2.02, 2.27]}, "largest_move_of_a_host_atom_Å": 1.21, "the_cell's_moment_μB": 2, "moment_on_the_guest_μB": 1.65, "highest_filled_orbital": {"eV": 0.34, "percent_on_the_guest": 32}, "lowest_empty_orbital": {"eV": 5.2, "percent_on_the_guest": 72}}, "+1": {"nearest_atoms_Å": {"O": [1.86, 1.96, 1.97, 2.2]}, "largest_move_of_a_host_atom_Å": 0.64, "the_cell's_moment_μB": 1, "moment_on_the_guest_μB": 0.89, "highest_filled_orbital": {"eV": 1.99, "percent_on_the_guest": 72}, "lowest_empty_orbital": {"eV": 6.4, "percent_on_the_guest": 53}}, "0": {"nearest_atoms_Å": {"O": [1.78, 1.79], "Al": [2.31, 2.32]}, "largest_move_of_a_host_atom_Å": 0.42, "the_cell's_moment_μB": 0, "highest_filled_orbital": {"eV": 3.2, "percent_on_the_guest": 69}, "lowest_empty_orbital": {"eV": 6.57, "percent_on_the_guest": 1}}}}, "DD-RSH-CAM": {"moments_and_shares": "Hirshfeld's and Voronoi's, in our DFT code", "by_charge": {"+4": {"is_settled": false, "nearest_atoms_Å": {"O": [1.88, 1.98, 2.01, 2.03, 2.28]}, "largest_move_of_a_host_atom_Å": 1.45, "the_cell's_moment_μB": 0, "moment_on_the_guest_μB": 1.8, "highest_filled_orbital": {"eV": -0.15, "percent_on_the_guest": 2}, "lowest_empty_orbital": {"eV": 4.36, "percent_on_the_guest": 2}}, "+3": {"nearest_atoms_Å": {"O": [1.88, 2.0, 2.03, 2.03, 2.2]}, "largest_move_of_a_host_atom_Å": 1.22, "the_cell's_moment_μB": 3, "moment_on_the_guest_μB": 1.83, "highest_filled_orbital": {"eV": -0.12, "percent_on_the_guest": 0}, "lowest_empty_orbital": {"eV": 4.2, "percent_on_the_guest": 5}}, "+2": {"nearest_atoms_Å": {"O": [1.87, 2.03, 2.03, 2.03, 2.24]}, "largest_move_of_a_host_atom_Å": 1.23, "the_cell's_moment_μB": 2, "moment_on_the_guest_μB": 1.8, "highest_filled_orbital": {"eV": 0.07, "percent_on_the_guest": 5}, "lowest_empty_orbital": {"eV": 8.27, "percent_on_the_guest": 5}}, "+1": {"nearest_atoms_Å": {"O": [1.88, 1.97, 1.98, 2.2]}, "largest_move_of_a_host_atom_Å": 0.66, "the_cell's_moment_μB": 1, "moment_on_the_guest_μB": 0.98, "highest_filled_orbital": {"eV": 2.18, "percent_on_the_guest": 71}, "lowest_empty_orbital": {"eV": 8.36, "percent_on_the_guest": 1}}, "0": {"nearest_atoms_Å": {"O": [1.77, 1.78], "Al": [2.29, 2.31]}, "largest_move_of_a_host_atom_Å": 0.42, "the_cell's_moment_μB": 0, "highest_filled_orbital": {"eV": 3.88, "percent_on_the_guest": 64}, "lowest_empty_orbital": {"eV": 8.39, "percent_on_the_guest": 1}}}}}, "structure": {"host": {"relaxed_in": "r²SCAN", "relaxed_by": "our DFT code", "cell": {"a": 12.01}, "sites": [["Y", "24c", 0.125, 0, 0.25], ["Al", "16a", 0, 0, 0], ["Al", "24d", 0.375, 0, 0.25], ["O", "96h", 0.0307, 0.0504, 0.649]], "starting_structure": "a measured one from the Crystallography Open Database"}, "defect_in_r²SCAN": {"supercell_vectors_Å": [[6.005, 6.005, -6.005], [6.005, 6.005, 6.005], [6.005, -6.005, -6.005]], "the_16_nearest_atoms_from_the_guest_by_charge_Å": {"+4": [["O", -1.8, -0.13, 0.04], ["O", 0.33, -0.61, -1.74], ["O", 0.38, -1.8, 0.37], ["O", 0.21, 0.42, 1.83], ["O", -0.35, 1.91, -0.23], ["O", 1.89, 0.84, -0.21], ["Al", 0.99, 1.83, 0.94], ["Al", -0.35, -2.18, -1.28], ["Al", -2.25, 1.66, -0.65], ["Y", 0.89, 1.74, -2.22], ["Al", 0.87, -1.42, 2.45], ["Y", 2.51, -1.43, -0.64], ["O", -1.57, 1.3, -2.4], ["O", 2.59, -1.03, 1.75], ["Y", -2.25, 0.12, 2.44], ["O", -0.93, -1.71, 2.94]], "+3, not settled": [["O", -1.82, -0.03, 0.04], ["O", 0.33, -0.62, -1.75], ["O", 0.16, 0.49, 1.83], ["O", 0.43, -1.96, 0.4], ["O", 1.83, 0.93, -0.2], ["Al", 0.87, 1.93, 0.92], ["O", -0.39, 2.29, -0.24], ["Al", -0.35, -2.18, -1.23], ["Y", 2.47, -1.39, -0.63], ["Al", -2.24, 1.75, -0.62], ["Al", 0.84, -1.38, 2.44], ["Y", 0.85, 1.82, -2.18], ["O", -1.57, 1.36, -2.38], ["O", 2.56, -0.97, 1.76], ["Y", -2.25, 0.19, 2.42], ["O", -0.95, -1.66, 2.94]], "+2": [["O", -1.86, 0.08, 0.07], ["O", 0.6, -0.58, -1.84], ["O", 0.58, -1.9, 0.35], ["O", 0.41, 0.55, 1.9], ["O", -0.23, 2.26, -0.23], ["Al", 1.08, 1.91, 0.9], ["Al", -0.15, -2.12, -1.31], ["O", 2.19, 1.17, -0.25], ["Al", -2.12, 1.81, -0.62], ["Al", 1.0, -1.24, 2.44], ["Y", 2.62, -1.24, -0.64], ["Y", 1.01, 1.86, -2.18], ["O", -1.43, 1.43, -2.38], ["Y", -2.1, 0.28, 2.37], ["O", 2.74, -0.88, 1.74], ["O", -1.8, -2.52, -1.32]], "+1": [["O", 0.65, -1.64, -0.57], ["O", -0.11, 1.7, 0.94], ["O", -1.45, 0.7, -1.12], ["O", -1.56, -0.84, 1.3], ["Al", -0.46, -2.18, 0.75], ["Y", 1.53, 1.51, -1.0], ["Al", -2.06, 1.19, 0.64], ["O", 2.32, 0.49, 0.94], ["Al", 1.12, 1.09, 2.11], ["Al", -1.95, -0.44, -2.39], ["O", 1.71, -0.08, -2.67], ["Al", 1.09, -1.93, -2.38], ["O", 0.51, -0.13, 3.23], ["Y", 2.6, -1.94, 0.62], ["O", 0.76, -2.61, 1.9], ["O", -0.7, -1.54, -2.97]], "0": [["O", 1.1, -0.38, 1.35], ["O", -1.35, 0.24, -1.18], ["Al", -0.15, -1.67, 1.6], ["Al", -1.73, 1.54, 0.04], ["Y", 1.65, -0.08, -1.77], ["O", -0.47, 2.14, 1.18], ["Al", 1.44, 1.48, 1.59], ["O", -1.3, -2.28, 0.35], ["O", 2.03, 1.76, -0.27], ["Al", -1.66, -1.6, -1.51], ["O", 0.17, -1.91, -2.14], ["O", -1.3, -1.0, 2.76], ["O", -2.88, 0.86, 1.19], ["O", 0.76, 1.79, -2.72], ["O", 2.61, -1.94, -0.86], ["Al", 1.36, 2.91, -1.46]]}}}, "notes": {"on all the methods": ["Charges from +4 to 0 were calculated, in a supercell of 80 atoms whose images lie 10.4 Å apart. There, at one mean-value k-point, away from Γ, VASP relaxed 114 defect structures with PBEsol, and then, with r²SCAN, the best at each charge that the defect held. A relaxation stops, often at its first step in the second functional, once it is predicted to gain under 4 meV more in the first or 8 meV in the second (16 after its first step), and that gain is counted. One that runs out of steps may have up to 50 meV left. The size correction (after Kumagai and Oba) uses a static permittivity of 11.2. Of the structures in PBEsol, 60 began from random places, at charges of +4, +3, +2, +1 and 0, and one of these came to no usable end. Where PBEsol left other forms near the best there, the lowest few were relaxed in r²SCAN too. Last, six in PBEsol began from the best structure of a nearby charge, which led to a lower state at a charge of +2. That stage, with its finds carried to nearby charges, lowered the first supercell's own state by 0.62 eV at +2 and 0.40 eV at 0. Since the first supercell's size can decide between close structures, two more of them, at a charge of +1, were relaxed in r²SCAN in a larger one too. No clearly lower state came of that.", "Only its likeliest places and some random ones were calculated, so a lower one may have been missed.", "A guest that takes a host atom's site, and leaves that atom between the others, can count as this defect too, but the search often misses such forms. The values aren't compared with those of the two as separate defects, which may cost less.", "Only the nearest neighbours are listed, so longer bonds may be left out.", "Every value leaves out spin–orbit coupling, which in r²SCAN hardly changes the host's gap.", "The host was relaxed with its symmetry kept. On a coarser k-mesh that both codes took, VASP's gap with the supercell's PAW files differs from our DFT code's in HSE06 by +0.012 eV (+0.2%).", "DD-RSH-CAM's share of exact exchange comes from the electronic permittivity in r²SCAN, and wasn't made self-consistent. Fitted to the screening in the random-phase approximation on r²SCAN's bands, its inverse range is 1.45 Å⁻¹.", "The search can still miss a lower structure. In 91 settled defects of a random sample, twelve further random starting structures at each charge that they held lowered the least energy at some Fermi level by over 0.1 eV in 11, in r²SCAN's first supercell. The median of those falls was 0.4 eV (17% of the gap), and the largest 1.9 eV. Counting unstable charges too, 27 of 424 states fell by over 0.1 eV. This record's values include no such further random structures.", "At a charge of 0, the search's last stage replaced its earlier state, for a gain of under 0.5 eV. That earlier state could still be the lower in a larger supercell or a hybrid.", "To scale any error here, 0.1 eV is 1.6% of this crystal's gap in HSE06. The tests and other runs of ours that the methods' notes cite mostly used earlier builds of the programs."], "on r²SCAN": ["Aligned by the mean electrostatic potential, HSE06's valence-band top lies 0.83 eV below r²SCAN's, and its conduction-band bottom 0.31 eV above r²SCAN's, whose gap is 5.12 eV with the supercell's settings. Unless it is said below, a deep level stays put while those edges move, so its depth changes by that edge's shift.", "With r²SCAN, VASP also relaxed the states that are stable or nearly so in a larger supercell, of 160 atoms whose images lie 12.0 Å apart, and corrected them likewise. That changed their energies by −0.01 eV at +4, −0.04 eV at +3, −0.02 eV at +2, −0.03 eV at +1 and −0.04 eV at 0. The results include those changes, while the structures and the relaxation that follows a capture are the first cell's. Any other charge takes the change of the nearest one that was repeated. Counting from the valence-band top, the first cell alone gave (+4/+3) at 0.43 eV; (+3/+2) at 0.83 eV; (+2/+1) at 3.12 eV; (+1/0) at 4.16 eV.", "At a charge of +2, with two unpaired electrons and 80% of the atoms' spin on one Ni, it has 4 O at 1.86 to 2.02 Å, and one Al atom has moved 1.2 Å away from it. At a charge of +1, with one unpaired electron and 81% of the atoms' spin on one Ni, it has 4 O at 1.85 to 2.20 Å. At a charge of +3, with one unpaired electron and 74% of the atoms' spin on one Ni, it has 5 O at 1.82 to 2.06 Å, and one Al atom has moved 1.1 Å away from it. At a charge of +4, it has 6 O at 1.80 to 2.08 Å, and one Al atom has moved 1.1 Å away from it. At a charge of 0, it has 2 O at 1.80 Å.", "At a charge of +2 the defect can capture an electron from the conduction-band bottom, which frees 3.14 eV. The atoms then move, by 14.0 amu^½ Å in mass-weighted distance, and give 1.79 eV to phonons, so the emission peaks at 1.35 eV. Of that relaxation, 0.36 eV is the correction for the cell's size, mostly for the ions' polarisation beyond it. The motion and its forces are only those within the cell. Any error in HSE06's gap passes into these energies. So this capture's relaxation probably includes a step from one well to another, which one pair of parabolas doesn't describe, and no phonon energy, Huang–Rhys factor, barrier or width is given. This isn't the light of a transition within Ni's own d or f shells, which wasn't calculated. The electron is taken from its band's edge, though by this method it first traps itself in this crystal, by perhaps 0.25 eV, which would lower the zero-phonon line by as much. In our tests of an earlier version of this method in GaN, emission peaks were 0.15 to 0.9 eV too low, or 4 to 26% of its gap.", "Where Ni has a partly filled d or f shell, its levels are less sure, since r²SCAN misplaces such a shell. The spin isn't settled, since in the first supercell, with three unpaired electrons the charge of +3 lies only about 0.01 eV higher than with one. No run was made at a negative charge, since the search stops where PBEsol shows no level of the defect's own for more electrons, so such a state isn't ruled out.", "With the Fermi level less than 1.09 eV above the valence-band top its energy is below zero, so it would form until it had pushed the Fermi level back.", "The size correction reaches 3.2 eV in the first supercell, so the energy at a charge of +4 and +3 is less sure. The level (+4/+3) lies inside r²SCAN's own valence band, and would leave the gap if it moved with that edge to HSE06's. By this method, the last hole at a charge of +4 is bound hardly more deeply, if at all, than one that traps itself in the perfect crystal, which gains 0.66 eV with its self-interaction avoided. So it may belong or pass to the host, and that charge may not be stable. HSE06 often makes so wide a gap too narrow, by a few tenths of an eV or, in the widest, by over 2 eV, so levels may lie further from one edge or both than is given, and one just inside the true gap may be missed. The edges' error also passes into the formation energies of charged states, and of those with a shallow or localised carrier.", "The chemical potentials rest on energies at 0 K in r²SCAN, by our DFT code, of the elements, the host and any competing phases, each relaxed within its symmetry and searched for lower magnetic states in small cells. Those phases were picked from lists of known and predicted crystals by earlier calculations and learned potentials' estimates, so one may have been missed. Unmeasured cells that seem to be only the host with a little of the guest weren't counted."], "on HSE06": ["Our DFT code then relaxed the perfect cell and nine of the defect's structures in HSE06, on the same lattice. The perfect cell's atoms moved by up to 0.01 Å, which gained 0.02 eV, and the defect's structures were given the same moves beforehand. The valence-band top and the gap of 6.28 eV are HSE06's by our DFT code for the crystal's own cell, whose atoms were relaxed likewise, but on a k-mesh and with its symmetry kept. That widened the gap by 0.03 eV.", "At each structure's end our DFT code searched for a lower electronic state, with the net spin free. The atoms were held in that search, so it can miss a state that is lower only once they have moved. For the states that count it found none more than 0.03 eV lower.", "At a charge of +4 the defect was also relaxed from the structure and spin that it has in DD-RSH-CAM, which gave no clearly lower state that it holds tightly. At a charge of +3 the defect was also relaxed from the structure and spin that it has in DD-RSH-CAM, which gave no clearly lower state that it holds tightly.", "With r²SCAN, VASP also relaxed the states that are stable or nearly so in a larger supercell, of 160 atoms whose images lie 12.0 Å apart, and corrected them likewise. That changed their energies by −0.01 eV at +4, −0.04 eV at +3, −0.02 eV at +2, −0.03 eV at +1 and −0.04 eV at 0. HSE06 wasn't run in that cell, and its energies at those charges are given the same changes. Any other charge takes the change of the nearest one that was repeated.", "As the Fermi level rises through the gap, the defect's charge goes from +3 to +2, then +1, then 0. (+3/+2) lies 0.43 eV above the valence-band top and 5.85 eV below the conduction-band bottom. (+2/+1) lies 3.20 eV above the valence-band top and 3.08 eV below the conduction-band bottom. (+1/0) lies 4.46 eV above the valence-band top and 1.82 eV below the conduction-band bottom. No negative state was found to be stable in the gap.", "Counting from the valence-band top, the study from r²SCAN's energies, in HSE06's gap of 6.25 eV on r²SCAN's structure, has (+4/+3) at 0.40 eV; (+3/+2) at 0.86 eV; (+2/+1) at 3.11 eV; (+1/0) at 4.14 eV.", "At a charge of +2, with two unpaired electrons and 83% of the atoms' spin on one Ni, it has 4 O at 1.86 to 2.02 Å, and one Al atom has moved 1.2 Å away from it. At a charge of +3, with three unpaired electrons and 66% of the atoms' spin on one Ni, it has 4 O at 1.73 to 1.98 Å, and one Al atom has moved 1.3 Å away from it. At a charge of +1, with one unpaired electron and 85% of the atoms' spin on one Ni, it has 4 O at 1.86 to 2.20 Å. At a charge of 0, it has 2 O at 1.79 Å.", "The defect's own relaxation in HSE06 gained 0.06 eV at +4, 0.03 eV at +3, 0.02 eV at +2, 0.02 eV at +1 and 0.02 eV at 0.", "At a charge of +1 the defect can capture a hole from the valence-band top, which frees 3.20 eV. The atoms then move, by 14.1 amu^½ Å in mass-weighted distance, and give 1.91 eV to phonons, so the emission peaks at 1.29 eV. Of that relaxation, 0.52 eV is the correction for the cell's size, mostly for the ions' polarisation beyond it. The motion and its forces are only those within the cell. Any error in HSE06's gap passes into these energies. So this capture's relaxation probably includes a step from one well to another, which one pair of parabolas doesn't describe, and no phonon energy, Huang–Rhys factor, barrier or width is given. This isn't the light of a transition within Ni's own d or f shells, which wasn't calculated. This hybrid's light, as it's calculated here, wasn't checked against measurement.", "Where Ni has a partly filled d or f shell, its levels are less sure, since its starting structures and spins come from semilocal functionals, and a hybrid too can misplace such a shell. No run was made at a negative charge, since the search stops where PBEsol shows no level of the defect's own for more electrons, so such a state isn't ruled out.", "HSE06 often makes so wide a gap too narrow, by a few tenths of an eV or, in the widest, by over 2 eV, so levels may lie further from one edge or both than is given, and one just inside the true gap may be missed.", "The search can miss holes that are trapped on separate anions, and the hybrid was given a further start for them only where its notes say so, on one choice of atoms. So a state with several holes may lie lower than any here, by some tenths of an eV or more, which would move or add levels on the valence band's side."], "on DD-RSH-CAM": ["Our DFT code then relaxed the perfect cell and nine of the defect's structures in DD-RSH-CAM, on the same lattice. The perfect cell's atoms moved by up to 0.02 Å, which gained 0.08 eV, and the defect's structures were given the same moves beforehand. The valence-band top and the gap of 8.08 eV are DD-RSH-CAM's by our DFT code for the crystal's own cell, whose atoms were relaxed likewise, but on a k-mesh and with its symmetry kept. That widened the gap by 0.01 eV. DD-RSH-CAM's share of exact exchange falls from 100% at short range to 29% at long range, which is the inverse of the crystal's electronic permittivity, and is half way between at 0.3 Å.", "At a charge of +4 the last holes include some on the host's atoms, up to 3.7 Å from the guest. Their level of 0.64 eV is hardly deeper, if at all, than that of a hole in the perfect crystal, which we estimate at 1.41 eV. So that charge isn't counted. Whether a charge more positive than +3 is stable isn't known.", "At each structure's end our DFT code searched for a lower electronic state, with the net spin free. The atoms were held in that search, so it can miss a state that is lower only once they have moved. At a charge of +4 the state that counts is that search's, with opposed moments and no net spin, and lies 1.66 eV below the state with no net spin from which the search began, which is part of its gain on relaxing. At a charge of +3 the state that counts is that search's, with three unpaired electrons, and lies 0.06 eV below the state with one unpaired electron from which the search began, which is part of its gain on relaxing.", "At a charge of +4 the defect was also relaxed from the structure and spin that it has in HSE06, which gave no clearly lower state that it holds tightly. At a charge of +3 the defect was also relaxed from the structure and spin that it has in HSE06, which gave no clearly lower state that it holds tightly.", "With r²SCAN, VASP also relaxed the states that are stable or nearly so in a larger supercell, of 160 atoms whose images lie 12.0 Å apart, and corrected them likewise. That changed their energies by −0.01 eV at +4, −0.04 eV at +3, −0.02 eV at +2, −0.03 eV at +1 and −0.04 eV at 0. DD-RSH-CAM wasn't run in that cell, and its energies at those charges are given the same changes. Any other charge takes the change of the nearest one that was repeated.", "As the Fermi level rises through the gap, the defect's charge seems to go from +4 to +3, then +2, then +1, then 0. (+4/+3) isn't settled, and came out 0.64 eV above the valence-band top and 7.44 eV below the conduction-band bottom. (+3/+2) lies 1.31 eV above the valence-band top and 6.77 eV below the conduction-band bottom. (+2/+1) lies 5.61 eV above the valence-band top and 2.46 eV below the conduction-band bottom. (+1/0) lies 6.87 eV above the valence-band top and 1.21 eV below the conduction-band bottom. No negative state was found to be stable in the gap.", "Counting from the valence-band top, the study from r²SCAN's energies, in HSE06's gap of 6.3 eV, has (+4/+3) at 0.40 eV; (+3/+2) at 0.86 eV; (+2/+1) at 3.11 eV; (+1/0) at 4.14 eV. That puts (+4/+3) 5.85 eV, (+3/+2) 5.40 eV, (+2/+1) 3.14 eV and (+1/0) 2.11 eV below HSE06's conduction-band bottom.", "At a charge of +2, with two unpaired electrons and 90% of the atoms' spin on one Ni, it has 5 O at 1.87 to 2.24 Å, and one Al atom has moved 1.2 Å away from it. At a charge of +3, with three unpaired electrons and 88% of the atoms' spin on one Ni and one O, it has 5 O at 1.88 to 2.20 Å, and one Al atom has moved 1.2 Å away from it. At a charge of +1, with one unpaired electron and 89% of the atoms' spin on one Ni, it has 4 O at 1.88 to 2.20 Å. At a charge of +4, it has 5 O at 1.88 to 2.28 Å, and one Al atom has moved 1.5 Å away from it. At a charge of 0, it has 2 O at 1.78 Å.", "The defect's own relaxation in DD-RSH-CAM gained 1.90 eV at +4, 0.81 eV at +3, 0.09 eV at +2, 0.06 eV at +1 and 0.09 eV at 0.", "At a charge of +1 the defect can capture a hole from the valence-band top, which frees 5.61 eV. The atoms then move, by 14.4 amu^½ Å in mass-weighted distance, and give 2.20 eV to phonons, so the emission peaks at 3.41 eV. Of that relaxation, 0.55 eV is the correction for the cell's size, mostly for the ions' polarisation beyond it. The motion and its forces are only those within the cell. Any error in DD-RSH-CAM's gap passes into these energies. So this capture's relaxation probably includes a step from one well to another, which one pair of parabolas doesn't describe, and no phonon energy, Huang–Rhys factor, barrier or width is given. This isn't the light of a transition within Ni's own d or f shells, which wasn't calculated. This hybrid's light, as it's calculated here, wasn't checked against measurement.", "Where Ni has a partly filled d or f shell, its levels are less sure, since its starting structures and spins come from semilocal functionals, and a hybrid too can misplace such a shell. No run was made at a negative charge, since the search stops where PBEsol shows no level of the defect's own for more electrons, so such a state isn't ruled out.", "In our tests on oxides of Zn, Cd or main-group metals, DD-RSH-CAM's gap was usually wider than the measured one, in nine of them by 0.7 eV on average. So this gap may be too wide, and levels may lie nearer one edge or both than is given.", "The search can miss holes that are trapped on separate anions, and the hybrid was given a further start for them only where its notes say so, on one choice of atoms. So a state with several holes may lie lower than any here, by some tenths of an eV or more, which would move or add levels on the valence band's side.", "No charge more positive than +4 was calculated, though it may reach one, so a level may be missing, and the formation energy too high."]}, "run_times": ["HSE06 single point, with a search for lower states, in our DFT code, 2 runs (80 to 81 atoms): 205 to 409 s each on 8 vCPUs (AMD EPYC).", "HSE06 relaxation, with a search for lower states, in our DFT code, 10 runs (80 to 81 atoms): 130 to 4,677 s each on 8 vCPUs (AMD EPYC, Intel Xeon).", "HSE06 band edges of the host in our DFT code (80 atoms): 66 s on 16 vCPUs (AMD EPYC).", "HSE06 relaxation of the host's own cell in our DFT code (80 atoms): 94 s on 8 vCPUs (AMD EPYC).", "HSE06 band edges of the host in our DFT code (80 atoms): 434 s on 8 vCPUs (Intel Xeon).", "DD-RSH-CAM single point, with a search for lower states, in our DFT code, 2 runs (80 to 81 atoms): 325 to 1,830 s each on 8 vCPUs (AMD EPYC, Intel Xeon).", "DD-RSH-CAM relaxation, with a search for lower states, in our DFT code, 11 runs (80 to 81 atoms): 237 to 20,098 s each on 8 vCPUs (AMD EPYC, Intel Xeon).", "DD-RSH-CAM band edges of the host in our DFT code (80 atoms): 80 s on 16 vCPUs (AMD EPYC).", "DD-RSH-CAM relaxation of the host's own cell in our DFT code (80 atoms): 570 s on 8 vCPUs (Intel Xeon).", "DD-RSH-CAM band edges of the host in our DFT code (80 atoms): 540 s on 8 vCPUs (Intel Xeon).", "HSE06 single point of a reference in our DFT code (1 atoms): 104 s on 8 vCPUs (AMD EPYC).", "r²SCAN single point, with a search for lower states, in our DFT code, 6 runs (80 to 81 atoms): 51 to 205 s each on 8 vCPUs (AMD EPYC, Intel Xeon).", "r²SCAN single point of a reference in our DFT code (1 atoms): 5 s on 8 vCPUs (AMD EPYC).", "G₀W₀ of the host in our DFT code (80 atoms): 156 s on 16 vCPUs (Intel Xeon).", "G₀W₀ of a doped supercell in our DFT code, 2 runs (81 atoms): 59 to 61 s each on 16 vCPUs (AMD EPYC)."]}